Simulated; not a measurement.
{"film": "Ru", "face": "Ru(10-15)", "precursor": "Ru(cymene)(chd)", "co_reactants": ["N2H4"], "abbreviations": {"cymene": "p-cymene, C10H14", "chd": "1,3-cyclohexadiene, C6H8", "C6H6": "benzene, C6H6"}, "about": "A calculated cycle of thermal atomic layer deposition (ALD), in growth on one face of the film itself, so it says nothing of nucleation on another material. Its values are calculated, and use a measurement only where they say so. The precursor and the process may never have been tried, and volatility wasn't calculated. * marks an adsorbed species, (g) a gas and (s) a solid. Formulas show which atoms are joined, and no multiple bonds.", "caveat": "In rev-vdW-DF2's tests of this slab with Cl, CO and an adatom, a finer k-mesh than the energies' moved an energy of adsorption by up to 0.01 eV (0.6%), a wider cell (where the site was the same) by 0.01 eV (0.6%), and more held layers by 0.13 eV (7.0%), where the percentages are of those energies' mean size.", "series": ["Thermal ALD on Ru(10-15) with N2H4, in which the metal's precursor changes", "Thermal ALD on Ru(10-15) from Ru(cymene)(chd), in which the co-reactant changes", "Thermal ALD from Ru(cymene)(chd) and N2H4, in which the film or its face changes"], "conditions": "Ru(cymene)(chd) at 10 Pa for 2 s, then N2H4 at 100 Pa for 10 s, each followed by 5 s in vacuum.", "method": {"slab": "The slab was cut from the crystal at rev-vdW-DF2's lattice (a = 2.711, c = 4.276 Å), and is 7.2 Å thick, with its lowest 50% of atoms held. It has narrow (0001) terraces, between steps of both close-packed sorts.", "dft": "Plane-wave PAW DFT in our DFT code. Each adsorbed fragment and each step was calculated alone on a slab about 11 to 14 Å wide. Learned potentials proposed poses and paths, and rev-vdW-DF2 gave the structures and the adsorbates' harmonic vibrations. r²SCAN+rVV10, optB88-vdW and RPBE are single points on those. optB88-vdW is close kin to rev-vdW-DF2, so their agreement shows little. RPBE has no dispersion, and can leave a molecule unbound on those structures, which acts as a false barrier to its landing, so its kinetics means little for bulky precursors.", "network": "The steps were listed by rule: the loss of each ligand, the scissions of small fragments, chosen transfers of H and of ligands, and the ways to volatile products. A step outside that list may be faster. A metal complex or silane that any of our cycles doses is taken only in the pose in which it lands, even where a step makes it on the face. Some have a form that is lower by 0.2 to about 2 eV, so such a step can be far too slow. A larger ligand breaks down only by the one or two routes that a rough search with the learned potential PET-MAD found easiest, and takes H in one order. That choice matters: for one Ru precursor, adding other cycles' carbon fragments cut the growth 7 to 600 times, and the precursor's own deposition thousands of times.", "rates": "Harmonic transition-state theory, on the adsorbates' own modes less a saddle's lowest, with those under 50 cm⁻¹ raised to that, and ideal gases with their full entropy. There's no tunnelling, and equivalent paths count once. Diffusion and a molecule's landing in its adsorbed state are assumed to have no barrier. An atom joins or leaves a solid, with no barrier, as a bare adatom. On a flat face a lone one usually lies well above the solid, so the last ligand may leave more easily at a real step or island. A metal atom can also do so with one of the face's O, as at a kink, and in a further run with one halogen. Either can give etching, which may or may not be real. Where DFT's layers of a compound film's own elements, or of Al or Zn, gather into islands, atoms also pass straight between those and the solids, which can speed etching as well as growth, though a step's values are a lone adatom's. Other atoms first have to leave theirs.", "simulation": "Our own mean-field rate equations, with 15 sites a nm² and nothing fitted to measurements, ran from the clean face for up to 100 cycles. Residues can go on building up for thousands, so even a growth that isn't marked as still changing may later fall, or stop. By-products never return, one with a metal, Si or B but no C or H leaves no faster than its vapour pressure in that functional allows (where it isn't also a reactant, and the calculated solids and 100 Pa of O2 can make it up; RPBE's is often many powers of ten above the others', and can give false etching), and the face keeps its structure. In a cycle, residues stay on top and block the face, and a solid that their chemical potentials favour is only noted. The precursor was also run by itself, on the steps that all its cycles on this face share, and once more with its metal's carbides, nitrides, oxides and phosphides free to grow and one atomic layer of the film within reach. Any carbon of its own can also become graphite, with no barrier, in a third such run, and in no other. In those three its own O, and its N except on a nitride, are crowded as its other fragments are. No other solid has a surface of its own, so the model can miss the growth of an oxide that ends a real window. The cycles ended sooner only where they repeated exactly, or were very slow to integrate. Any others are marked as still changing if their deposit varied by over 5% plus 0.005 atoms a nm² in the last 30, unless they swing. A swing's mean can depend on the time steps. Bare foreign adatoms that are under 1e-20 a site name no solid, unless the face also holds islands of them, or bare carbon chains.", "crowding": "A fragment's binding weakens as in DFT's layers of it, or of one with the same two or more atoms other than H, and steeply beyond the densest, which a small cell can make too sharp for a large ligand. Any other, and NH3, is raised by the layer's spreading pressure times its van der Waals footprint, and if it's volatile by at most its binding. Any attraction in DFT's layers is left out, unless single atoms gather into islands. A gas with a calculated vapour pressure counts as volatile above 1e-4 Pa, a sharp switch that can itself start or stop the growth. Only this cycle's own layers lend their curves, so another cycle on this face may crowd the same fragment differently. A molecule that may lie on top of the layer takes almost no room, so one that evaporates slowly can pile up past a layer. A metal complex's saddle is raised as its reactants are, and any other by the mean of its two sides. There are no hydrogen bonds between unlike species, so NH3 and H2O are hindered too much. In 5678 of our rev-vdW-DF2 calculations of a fragment or a saddle in a layer of another, made after this rule was chosen, the mean rise was 0.52 eV, and 0.80 eV by this rule, whose mean error was 0.50 eV (77% of the rises' mean size). 40% of those layers were of O, CO, Cl or F, and 75% on pure metals. A full layer can jam, since a step's products need their whole size in it, which can give a false lack of growth. Growth can be very sensitive to those sizes: making one residue 7% smaller cut one cycle's a hundredfold, and giving fragments that differ only in H their own sizes, in place of one, moved some onsets by over 200 K, in several functionals alike. The model also assumes that H crowds only H, that bare metal atoms crowd only each other, that a co-reactant's own O, N, halogen, Si, B, Al or Zn species crowd only each other (but for O beside a halide or oxide precursor), and that all the rest crowd each other. In DFT's layers those groups do crowd each other. The assumption stands in for a real layer's defects and for reactions on top of it, so the groups' amounts can add up to more than a real face holds. One further run has a single group. Where a layer was calculated in two cells, and its lone fragment binds more strongly in the wider one than in the narrower, that gain is left out, as is any smaller repulsion."}, "checks_against_measurements": ["This model missed our pass mark against published processes (70% of each outcome right, and temperatures within 50 K, better than guessing their median and 75% in order). So did an earlier version, whose cases guided its changes. It ran at its own doses, on flat faces, and is fitted to no case, but wasn't built blind to any. Growth counted, self-limited or not, at any temperature that the paper tried, unless one foreign solid stayed favoured. The figures are rev-vdW-DF2's. Its new cases are too few for a pass. Of 6 processes that grew the metal, it grew it in 3, but all of those are just old cases with one more dose. In 6 that grew an oxide or a nitride, it grew no metal, but nothing else either. For 7 precursors, its temperatures of decomposition were a mean 219 K from the published ones (42% of the absolute temperature; +162 K with its sign), or 120 K (23%; +40 K) if their carbon can become graphite, against 85 K for guessing their median. Many of the published ones are only upper bounds, and one is disputed. On the old cases, which are no test of the changes, it grew the metal in 19 of the 24 that did (RPBE in 4, and rev-vdW-DF2 in 2 if every adsorbate crowds every other), and wrongly in 3 of the 11 that didn't. It was off by 78 K (16%; +58 K) in 18 lowest reported temperatures of growth, against 47 K for guessing, and by 267 K (50%; +255 K) in 8 of decomposition, or 126 K (24%; +37 K) with graphite, against 86 K. Temperatures outside 50 to 650 °C count as those ends, and without graphite 9 of the 15 precursors didn't decompose below 650 °C. Most of the processes that grew the metal burn the ligands of Ru, Rh or Ir, and none confirms the model's growth from a chloride, or of a silicide or an aluminide.", "Against the tabulated enthalpies of 26 whole reactions of 12 precursors (halides, carbonyls and RuO₄), for each molecule of precursor, the mean absolute error was 1.57 eV (47% of the mean size) in rev-vdW-DF2, 1.59 (47%) in r²SCAN+rVV10, 1.94 (57%) in optB88-vdW and 1.76 (52%) in RPBE. Every one was too far uphill in every method, so the methods' spread doesn't show this error. VASP repeated three of them in all but RPBE, and was a further 0.05 to 0.36 eV uphill (2% to 13% of the error). In rev-vdW-DF2, 93 differences between them of over 0.3 eV (5.1 on average) were 15% off, and 95% had the right sign. So rev-vdW-DF2 missed our pass mark (0.5 eV and 15%). For 3 that burn two precursors' ligands, the mean absolute error was 5.53 eV (8.9% of the mean size) in rev-vdW-DF2, 4.46 (7.1%) in r²SCAN+rVV10, 5.67 (9.1%) in optB88-vdW and 4.88 (7.8%) in RPBE. So rev-vdW-DF2 missed our pass mark (the same).", "Against 15 barriers of small molecules on Ru, Rh, Ir and NiAl, derived from measurements (three are those of functionals that match molecular beams, one of them RPBE), the mean absolute error was 0.41 eV (46% of the mean size) in rev-vdW-DF2, 0.50 (55%) in r²SCAN+rVV10, 0.35 (39%) in optB88-vdW and 0.16 (18%) in RPBE. On average rev-vdW-DF2 put the 7 from the gas 0.56 eV (77%) too low, the 5 splittings on the surface 0.29 eV (31%) too low and the 3 recombinations 0.28 eV (22%) too high. In rev-vdW-DF2, 29 differences between them of over 0.2 eV (0.87 on average) were 58% off, and 86% had the right sign. So rev-vdW-DF2 missed our pass mark (0.2 eV and 25%, with differences under 50% off and 85% right in sign). RPBE met it. Trends between faces are barely tested. No measured case had a halogen, a precursor or a large ligand, or was on Mo or a silicide.", "Against 9 binding energies of H, O and small molecules on Ru, Rh and Ir, derived from measurements, the mean absolute error was 0.33 eV (29% of the mean size) in rev-vdW-DF2, 0.49 (43%) in r²SCAN+rVV10, 0.33 (29%) in optB88-vdW and 0.29 (25%) in RPBE. In rev-vdW-DF2, all of them were too strong. RPBE's error is mostly that of NH₃ and two alkanes, which it binds too weakly or not at all. In rev-vdW-DF2, 7 differences between them of over 0.2 eV (0.61 on average) were 25% off, and 100% had the right sign. So rev-vdW-DF2 missed our pass mark (0.2 eV and 25%, with differences under 50% off and 85% right in sign). Trends between faces are barely tested. No measured case had a halogen, a precursor or a large ligand, or was on Mo or a compound."], "this_network": {"fragments": 92, "steps": {"with a saddle": 116}, "layers": 13}, "how_steps_are_given": "All are for the bare face, and count from reactants that lie apart, so crowding changes them. A rate is the constant times each reactant's coverage, and a landing's is for one site at its dose's pressure. The bonds and the prefactor are rev-vdW-DF2's, and the prefactor goes with the electronic barrier at 300 °C. The lists of fastest steps rank only scissions, chosen transfers and desorption, and not additions or most other reverse steps, which may be faster.", "cycle": {"simulation": "rev-vdW-DF2's at 400 °C", "outcome": "self-limited growth", "its last cycle's balance for each Ru atom, to two figures, without traces but with side reactions, which an endless supply of gas can make huge": "Ru(cymene)(chd)(g) + 1e+06 N2H4(g) → Ru(s) + cyclo[C(C(CH2)(CH3))CHCHC(CH3)CHCH](g) + C6H6(g) + 2e+06 H2(g) + 1e+06 N2(g) + 5400 NH3(g)", "doubt": "For its gases to leave at 400 °C, the model's crowding has to weaken their binding: cyclo[C(C(CH2)(CH3))CHCHC(CH3)CHCH]'s by at least 1.2 eV. On a real face they may stay, or react in another way.", "route": "One closed route along that cycle's net flows, for one unit of Ru. Others run beside it, so its net reaction needn't be the balance. On balance this route takes up no N2H4.", "net": {"reaction": "Ru(cymene)(chd)(g) → Ru(s) + cyclo[C(C(CH2)(CH3))CHCHC(CH3)CHCH](g) + C6H6(g) + 2 H2(g)", "electronic energy, and free energy at 200, 300 and 400 °C with each gas at 1 bar, in eV": {"rev-vdW-DF2": [0.44, -2.15, -2.6, -3.04], "r²SCAN+rVV10": [0.73, -1.86, -2.31, -2.75], "optB88-vdW": [0.3, -2.3, -2.74, -3.19], "RPBE": [-0.09, -2.68, -3.13, -3.58]}, "agreement": "The functionals agree on the sign at 300 °C, where they differ by up to 0.82 eV, or 30% of its mean size.", "by_other_methods": {"about": "Enthalpy at 298 K, partly from measurement. The gases and the solid's free atoms are in each method, in Gaussians, with rev-vdW-DF2's vibrations. It has no spin–orbit coupling, whose lowering of a heavy atom would put deposition further downhill. No rate or simulation uses it. Against the tabulated enthalpies of 12 reductions of gaseous halides and oxides by H₂, the mean absolute error was 0.46 eV (20% of the mean size) in ωB97M-V, 0.55 (23%) in ωB97M(2) and 0.35 (15%) in CCSD(T). So ωB97M-V missed our pass mark (0.5 eV and 15%). On the 26 reactions by which the slabs' methods were checked, the mean absolute error was 0.72 eV (21% of the mean size) in ωB97M-V, 0.85 (25%) in ωB97M(2) and 0.32 (9.4%) in CCSD(T). On the 3 that burn ligands, the mean absolute error was 1.68 eV (2.7% of the mean size) in ωB97M-V, 1.68 (2.7%) in ωB97M(2) and 0.32 (2.1%) in CCSD(T) (on the 1 that gave a value). No scored case had Rh or Ir.", "enthalpy_at_25_°C_eV": {"CCSD(T)": 0.56, "ωB97M-V": -0.01, "ωB97M(2)": 0.96}}}, "doses": [{"dose": "Ru(cymene)(chd)", "sum": "Ru(cymene)(chd)(g) → Ru(s) + cyclo[C(C(CH2)(CH3))CHCHC(CH3)CHCH](g) + C6H6(g) + 2 H2(g)", "steps": [{"step": "Ru(cymene)(chd)(g) → Ru(cymene)(chd)*", "rev-vdW-DF2": [-5.67, 0.0, 3.7, 3.6, 3.6], "r²SCAN+rVV10": [-6.4, 0.0, 3.7, 3.6, 3.6], "optB88-vdW": [-5.51, 0.0, 3.7, 3.6, 3.6], "RPBE": [-2.05, 0.0, 3.7, 3.6, 3.6]}, {"step": "Ru(cymene)(chd)* → Ru(cyclo[CH2CHCHCHCHCH])(cymene)* + H*", "rev-vdW-DF2": [-0.57, 0.08, 13.0, 13.0, 13.0], "r²SCAN+rVV10": [-0.65, 0.05, 13.0, 13.1, 13.1], "optB88-vdW": [-0.54, 0.15, 12.3, 12.4, 12.4], "RPBE": [-0.55, 0.2, 11.8, 11.9, 12.1], "bonds_at_the_saddle": "C–H 1.37 Å", "log10_prefactor": 13.7}, {"step": "Ru(cyclo[CH2CHCHCHCHCH])(cymene)* → Ru(cymene)* + cyclo[CH2CHCHCHCHCH]*", "rev-vdW-DF2": [-0.61, 0.38, 8.8, 9.5, 10.1], "r²SCAN+rVV10": [-0.73, 0.43, 8.2, 9.0, 9.7], "optB88-vdW": [-0.62, 0.3, 9.6, 10.2, 10.6], "RPBE": [-0.77, 0.23, 10.4, 10.8, 11.2], "bonds_at_the_saddle": "Ru–C 3.14 Å", "log10_prefactor": 12.9}, {"step": "Ru(cymene)* → Ru(cyclo[C(CH(CH2)(CH3))CHCHC(CH3)CHCH])* + H*", "rev-vdW-DF2": [-0.36, 0.41, 9.9, 10.4, 10.9], "r²SCAN+rVV10": [-0.4, 0.46, 9.4, 10.0, 10.5], "optB88-vdW": [-0.36, 0.45, 9.5, 10.1, 10.6], "RPBE": [-0.36, 0.31, 11.0, 11.3, 11.6], "bonds_at_the_saddle": "C–H 1.49 Å", "log10_prefactor": 14.0}, {"step": "Ru(cyclo[C(CH(CH2)(CH3))CHCHC(CH3)CHCH])* → Ru* + cyclo[C(CH(CH2)(CH3))CHCHC(CH3)CHCH]*", "rev-vdW-DF2": [0.18, 4.2, 5.9, 7.0], "r²SCAN+rVV10": [0.2, 1.01, 3.5, 5.2, 6.5], "optB88-vdW": [0.18, 1.02, 3.3, 5.1, 6.3], "RPBE": [0.03, 2.0, 4.0, 5.4], "bonds_at_the_saddle": "Ru–C 3.01 Å", "log10_prefactor": 14.1}, {"step": "cyclo[C(CH(CH2)(CH3))CHCHC(CH3)CHCH]* → cyclo[C(C(CH2)(CH3))CHCHC(CH3)CHCH]* + H*", "rev-vdW-DF2": [-0.66, 0.33, 10.4, 10.8, 11.1], "r²SCAN+rVV10": [-0.75, 0.36, 10.0, 10.5, 10.8], "optB88-vdW": [-0.61, 0.44, 9.2, 9.8, 10.3], "RPBE": [-0.44, 0.65, 7.0, 8.0, 8.7], "bonds_at_the_saddle": "C–H 1.47 Å", "log10_prefactor": 13.7}, {"step": "cyclo[C(C(CH2)(CH3))CHCHC(CH3)CHCH]* → cyclo[C(C(CH2)(CH3))CHCHC(CH3)CHCH](g)", "rev-vdW-DF2": [4.01, 4.01, -22.7, -15.3, -10.1], "r²SCAN+rVV10": [4.55, 4.55, -28.5, -20.1, -14.2], "optB88-vdW": [3.84, 3.84, -20.9, -13.8, -8.8], "RPBE": [1.7, 1.7, 1.9, 5.0, 7.2], "log10_prefactor": 20.0}, {"step": "cyclo[CH2CHCHCHCHCH]* → C6H6* + H*", "rev-vdW-DF2": [-0.55, 0.32, 10.6, 10.9, 11.2], "r²SCAN+rVV10": [-0.59, 0.34, 10.3, 10.7, 11.0], "optB88-vdW": [-0.48, 0.42, 9.5, 10.0, 10.5], "RPBE": [-0.33, 0.55, 8.1, 8.9, 9.5], "bonds_at_the_saddle": "C–H 1.42 Å", "log10_prefactor": 13.7}, {"step": "C6H6* → C6H6(g)", "rev-vdW-DF2": [2.53, 2.53, -10.4, -5.7, -2.5], "r²SCAN+rVV10": [2.88, 2.88, -14.1, -8.8, -5.1], "optB88-vdW": [2.37, 2.37, -8.6, -4.2, -1.2], "RPBE": [0.93, 0.93, 6.7, 8.4, 9.5], "log10_prefactor": 16.6}, {"step": "2 H* → H2*, with no saddle by assumption", "times": "2", "note": "Many starts of H2* fell apart as they relaxed on the learned potential PET-MAD, so the simulation lets it split and rejoin with no saddle, beside any path that has one. DFT didn't test that.", "reaction_energy_eV": {"rev-vdW-DF2": 0.68, "r²SCAN+rVV10": 0.75, "optB88-vdW": 0.67, "RPBE": 0.64}}, {"step": "H2* → H2(g)", "times": "2", "rev-vdW-DF2": [0.61, 0.61, 7.9, 9.0, 9.7], "r²SCAN+rVV10": [0.76, 0.76, 6.3, 7.6, 8.5], "optB88-vdW": [0.55, 0.55, 8.5, 9.5, 10.1], "RPBE": [0.41, 0.41, 10.0, 10.7, 11.1], "log10_prefactor": 14.3}, {"step": "Ru* → Ru(s)", "reaction_energy_eV": {"rev-vdW-DF2": -0.42, "r²SCAN+rVV10": -0.42, "optB88-vdW": -0.39, "RPBE": -0.36}}]}]}, "competing_reactions": {"fastest_steps_of_each_reactant_and_ligand": {"Ru(cymene)(chd)*": [{"step": "Ru(cymene)(chd)* → Ru(cyclo[CH2CHCHCHCHCH])(cymene)* + H*", "values": "as above"}, {"step": "Ru(cymene)(chd)* → Ru(cymene)* + chd*", "rev-vdW-DF2": [-0.77, 0.48, 8.1, 9.1, 9.8], "r²SCAN+rVV10": [-0.89, 0.54, 7.6, 8.6, 9.4], "optB88-vdW": [-0.81, 0.39, 9.1, 9.9, 10.5], "RPBE": [-1.01, 0.23, 10.9, 11.4, 11.7], "bonds_at_the_saddle": "Ru–C 3.18 Å", "log10_prefactor": 13.4}, {"step": "Ru(cymene)(chd)* → Ru(cyclo[C(CH(CH2)(CH3))CHCHC(CH3)CHCH])(chd)* + H*", "rev-vdW-DF2": [0.08, 0.7, 6.4, 7.4, 8.2], "r²SCAN+rVV10": [-0.01, 0.65, 6.8, 7.8, 8.5], "optB88-vdW": [0.16, 0.8, 5.3, 6.5, 7.4], "RPBE": [0.28, 1.01, 3.0, 4.6, 5.8], "bonds_at_the_saddle": "C–H 1.56 Å", "log10_prefactor": 13.5}, {"step": "Ru(cymene)(chd)* → Ru(cymene)(chd)(g)", "rev-vdW-DF2": [5.67, 5.67, -42.0, -31.3, -23.8], "r²SCAN+rVV10": [6.4, 6.4, -49.8, -37.7, -29.3], "optB88-vdW": [5.51, 5.51, -40.3, -29.9, -22.6], "RPBE": [2.05, 2.05, -3.5, 0.5, 3.3], "log10_prefactor": 18.5}], "N2H4*": [{"step": "N2H4* → 2 NH2*", "rev-vdW-DF2": [-2.42, 0.3, 10.9, 11.3, 11.7], "r²SCAN+rVV10": [-2.54, 0.39, 9.9, 10.6, 11.0], "optB88-vdW": [-2.46, 0.26, 11.3, 11.7, 12.0], "RPBE": [-2.49, 0.27, 11.2, 11.6, 11.9], "bonds_at_the_saddle": "N–N 1.81 Å", "log10_prefactor": 14.0}, {"step": "N2H4* → NH2NH* + H*", "rev-vdW-DF2": [-0.56, 0.68, 8.0, 8.9, 9.6], "r²SCAN+rVV10": [-0.62, 0.74, 7.3, 8.3, 9.1], "optB88-vdW": [-0.52, 0.71, 7.6, 8.6, 9.3], "RPBE": [-0.41, 0.81, 6.7, 7.8, 8.6], "bonds_at_the_saddle": "N–H 1.53 Å", "log10_prefactor": 14.9}, {"step": "N2H4* → N2H4(g)", "rev-vdW-DF2": [2.04, 2.04, -4.1, -0.5, 2.0], "r²SCAN+rVV10": [2.25, 2.25, -6.2, -2.2, 0.5], "optB88-vdW": [2.0, 2.0, -3.6, -0.1, 2.4], "RPBE": [1.19, 1.19, 5.0, 7.0, 8.4], "log10_prefactor": 17.5}], "cymene*": [{"step": "cymene* → cyclo[C(CH(CH2)(CH3))CHCHC(CH3)CHCH]* + H*", "rev-vdW-DF2": [-0.39, 0.42, 9.8, 10.4, 10.8], "r²SCAN+rVV10": [-0.42, 0.48, 9.2, 9.9, 10.4], "optB88-vdW": [-0.37, 0.47, 9.3, 10.0, 10.4], "RPBE": [-0.42, 0.49, 9.1, 9.8, 10.3], "bonds_at_the_saddle": "C–H 1.52 Å", "log10_prefactor": 14.1}, {"step": "cymene* → cymene(g)", "rev-vdW-DF2": [2.9, 2.9, -11.4, -6.0, -2.2], "r²SCAN+rVV10": [3.42, 3.42, -16.9, -10.5, -6.1], "optB88-vdW": [2.76, 2.76, -9.9, -4.7, -1.2], "RPBE": [0.64, 0.64, 12.7, 13.1, 13.1], "log10_prefactor": 19.5}], "chd*": [{"step": "chd* → cyclo[CH2CHCHCHCHCH]* + H*", "rev-vdW-DF2": [-0.41, 0.24, 11.3, 11.6, 11.7], "r²SCAN+rVV10": [-0.49, 0.23, 11.4, 11.6, 11.8], "optB88-vdW": [-0.36, 0.32, 10.4, 10.8, 11.1], "RPBE": [-0.31, 0.35, 10.1, 10.6, 10.9], "bonds_at_the_saddle": "C–H 1.44 Å", "log10_prefactor": 13.6}, {"step": "chd* → chd(g)", "rev-vdW-DF2": [3.05, 3.05, -14.5, -8.9, -5.0], "r²SCAN+rVV10": [3.44, 3.44, -18.6, -12.3, -7.9], "optB88-vdW": [2.97, 2.97, -13.6, -8.1, -4.4], "RPBE": [1.6, 1.6, 0.9, 3.8, 5.8], "log10_prefactor": 17.9}]}, "the_precursor_alone": {"about": "One dose and purge of the precursor on the clean face at 400 °C, in rev-vdW-DF2's simulation.", "gases_given_off_less_taken_up_per_nm2": {"H2(g)": 12, "Ru(cymene)(chd)(g)": -1.9, "C6H6(g)": 0.82, "cyclo[C(C(CH2)(CH3))CHCHC(CH3)CHCH](g)": 0.54}, "left_on_each_nm2": {"CCHCHCC*": 1.8, "CC(C)CHCHCC*": 0.95, "cyclo[C(C(C)(CH2))CCC(CH2)CHCH]*": 0.26, "cyclo[C(C)CCC(CC)CHCH]*": 0.17, "CHCHC*": 0.17}, "doubt": "For its gases to leave at 400 °C, the model's crowding has to weaken their binding: cyclo[C(C(CH2)(CH3))CHCHC(CH3)CHCH]'s by at least 1.2 eV. On a real face they may stay, or react in another way.", "one_of_its_routes": "Ru(cymene)(chd)(g) → Ru(s) + cyclo[C(C(CH2)(CH3))CHCHC(CH3)CHCH](g) + C6H6(g) + 2 H2(g)", "steps": [{"step": "Ru(cymene)(chd)(g) → Ru(cymene)(chd)*", "values": "as above"}, {"step": "Ru(cymene)(chd)* → Ru(cyclo[CH2CHCHCHCHCH])(cymene)* + H*", "values": "as above"}, {"step": "Ru(cyclo[CH2CHCHCHCHCH])(cymene)* → Ru(cymene)* + cyclo[CH2CHCHCHCHCH]*", "values": "as above"}, {"step": "Ru(cymene)* → Ru(cyclo[C(CH(CH2)(CH3))CHCHC(CH3)CHCH])* + H*", "values": "as above"}, {"step": "Ru(cyclo[C(CH(CH2)(CH3))CHCHC(CH3)CHCH])* → Ru* + cyclo[C(CH(CH2)(CH3))CHCHC(CH3)CHCH]*", "values": "as above"}, {"step": "cyclo[C(CH(CH2)(CH3))CHCHC(CH3)CHCH]* → cyclo[C(C(CH2)(CH3))CHCHC(CH3)CHCH]* + H*", "values": "as above"}, {"step": "cyclo[C(C(CH2)(CH3))CHCHC(CH3)CHCH]* → cyclo[C(C(CH2)(CH3))CHCHC(CH3)CHCH](g)", "values": "as above"}, {"step": "cyclo[CH2CHCHCHCHCH]* → C6H6* + H*", "values": "as above"}, {"step": "C6H6* → C6H6(g)", "values": "as above"}, {"step": "2 H* → H2*, with no saddle by assumption", "times": "2", "values": "as above"}, {"step": "H2* → H2(g)", "times": "2", "values": "as above"}, {"step": "Ru* → Ru(s)", "values": "as above"}]}, "by_thermodynamics": {"about": "Each reactant's most favourable overall reaction by itself or with the film, whatever its rate, among the calculated solids and this network's gases, by rev-vdW-DF2's free energy at 300 °C.", "Ru(cymene)(chd)": {"reaction": "Ru(cymene)(chd)(g) → Ru(s) + 21/2 C(s) + 11/2 CH4(g)", "electronic energy, and free energy at 200, 300 and 400 °C with each gas at 1 bar, in eV": {"rev-vdW-DF2": [-5.54, -8.63, -9.2, -9.75], "r²SCAN+rVV10": [-5.69, -8.79, -9.35, -9.9], "optB88-vdW": [-5.72, -8.81, -9.38, -9.93], "RPBE": [-4.89, -7.99, -8.55, -9.1]}, "agreement": "The functionals agree on the sign at 300 °C, where they differ by up to 0.83 eV, or 9% of its mean size."}, "N2H4": {"reaction": "N2H4(g) → 2 H2(g) + N2(g)", "electronic energy, and free energy at 200, 300 and 400 °C with each gas at 1 bar, in eV": {"rev-vdW-DF2": [-0.21, -1.88, -2.13, -2.38], "r²SCAN+rVV10": [-0.06, -1.73, -1.98, -2.23], "optB88-vdW": [-0.34, -2.0, -2.25, -2.51], "RPBE": [-0.4, -2.07, -2.32, -2.57]}, "agreement": "The functionals agree on the sign at 300 °C, where they differ by up to 0.34 eV, or 16% of its mean size."}}, "decomposition_in_the_gas": {"method": "Single points in Gaussian bases in our DFT code, on PBE0-D3(BJ) structures, for the single steps that a search with the learned potential OrbMol-v2 found likeliest. Saddles have transition-state theory's rates, and bonds that break without one a ceiling, from rejoining at every collision. The rates are for 10 Pa of the vapour in 100 Pa of N2, and are forward ones alone, so less is lost where the products rejoin. Surfaces, chains and routes of several steps aren't counted, and can be far faster. Against 5 measured rates of silanes' and aluminium alkyls' eliminations at high pressure, the rates were off by a mean factor of 18.1 in ωB97M-V, 19.8 in PBE0-D3(BJ) and 86.0 in r²SCAN-D4. As free-energy barriers, in ωB97M-V, 8 differences between them of over 0.2 eV (0.68 on average) were 29% off, and 100% had the right sign. So ωB97M-V missed our pass mark (tenfold, with differences under 50% off and 85% right in sign). No transition metal's rate was checked, nor the slowing at low pressure. These rates aren't in the simulation.", "Ru(cymene)(chd)": {"fastest_at_400_°C": "Ru(cymene)(chd) → Ru(chd) + cymene", "doubts": ["A cyclic diene can pass its hydrogens to the metal and on to another ligand, or lose them as H2, in several steps, which the total lacks.", "Some of these results are doubtful; see the notes after them."], "log10 of a ceiling on the calculated channels' forward rate per second at 200, 300 and 400 °C": {"ωB97M-V": [-13.9, -7.8, -3.6], "PBE0-D3(BJ)": [-13.5, -7.5, -3.4], "r²SCAN-D4": [-11.9, -6.4, -2.5], "ωB97M(2)": [-17.7, -11.2, -6.6]}, "notes_on_the_results": {"doubts": ["ωB97M-V's energy of Ru(cymene)(chd) → Ru(chd) + cymene is 34 kJ/mol below CCSD(T)'s 356 (both electronic), so the main value is unsure.", "The energy of Ru(cymene)(chd) → Ru(chd) + cymene by ωB97M(2) lies 53 kJ/mol outside the other functionals' 318 to 325 (all electronic). Either side may be wrong."]}}, "N2H4": {"fastest_at_400_°C": "N2H4 → 2 NH2", "doubts": ["The total lacks N2H4 → NHNH + H2, which has no rate but may be faster."], "log10 of a ceiling on the calculated channels' forward rate per second at 200, 300 and 400 °C": {"ωB97M-V": [-16.7, -11.6, -8.0], "PBE0-D3(BJ)": [-16.1, -11.1, -7.6], "r²SCAN-D4": [-13.5, -9.0, -5.9], "ωB97M(2)": [-16.8, -11.7, -8.1], "CCSD(T)": [-15.6, -10.7, -7.3]}}}}, "simulated_growth": {"about": "Simulated every 25 °C. Growth is the metal's atoms a nm² in the last cycle, and counts from 0.15. That deposit may then still be changing, by tenfold or more. What one reactant deposits otherwise is named at about that share, and etching is a net loss of the metal. Such rates assume an endless supply of gas. Self-limited growth needn't be saturated, since the cycle may clear the residues that stop a reactant by itself. A window is where growth is self-limited, the metal's share of the deposit is within 9 at.% of the film's, the precursor doesn't go on depositing with its residues, and no foreign solid is named. One is named only if it's favoured at the end of every dose (in unlimited growth, of the precursor's), among the elements and the incomplete set of compounds, nearly all binary, that were calculated. The face also has to hold over one atom a nm² of each of its foreign elements, even if only in whole ligands, so a solid may be favoured within a window too. Of several, the one that gains most for each of its atoms is named, though another may be more stable. Where the cycles swing, and no solid passes that test in all of them, one that passes it in over half of them is named. All four functionals put every checked deposition from a halide, a carbonyl or RuO4 too far uphill, by about half of its enthalpy's mean size, so a lack of growth, or etching, may be false even where they agree.", "doubt": "In the model all sites are alike, and each fragment and top has the best place that was found, so on this face every site can act as the step's edge, and the terraces have no paths of their own. As the precursor lands, a ligand already lets go of much of its hold on the metal, so its binding includes that, and its first barriers aren't those of the whole molecule. Whether a search finds such a form is partly chance, and can make similar precursors' binding differ by over 2 eV. The precursor's carbon has no sink in the model's main runs, so any that stays shuts the face, and limits the growth by assumption. A lack of deposition by the precursor alone, or a window's upper end, is therefore no sign that it's stable. In the other limit, if its carbon can also become graphite with no barrier, which may be too easy, the precursor alone first goes on depositing at 225 °C in rev-vdW-DF2. Only bare C atoms and chains become graphite, so any other fragments can jam the face, and delay that by over 100 K. Growth counts as self-limited at 400 to 425 and 550 to 650 °C in rev-vdW-DF2, though it's unlimited at a lower temperature. Only thresholds tell the two apart, so it may still rise in step with the dose. A functional was run so long at one temperature at most, so growth may start late at others too. Whether rev-vdW-DF2 has a window rests on which adsorbates are assumed to crowd each other.", "rev-vdW-DF2": {"°C": [100, 150, 250, 300, 350, 400], "Ru in a cycle": [0, 0.21, 0, 0, 26, 52, 18], "Ru from the precursor alone, with no sink for its carbon": [0.013, 0, 0, 0, 0, 0, 0], "Ru from the precursor alone, if its residues can form solids, and its carbon graphite, with no barrier": [0.015, 0, 0, 6.3, 9.8, 0.59, 5.2], "still_changing_in_the_last_cycle": "150 and 275 to 400 °C", "C left in broken ligands by its first dose": [16, 18, 21, 20, 20, 21, 20], "at_125_°C_where_the_cycles_give_no_growth": {"left_on_each_nm2": {"N*": 5.9, "H*": 3.8, "CHCHC*": 2.8, "CC(C)CHCHCC*": 0.45}}}, "r²SCAN+rVV10": {"°C": [100, 150, 250, 300, 350, 400], "Ru in a cycle": [0, 0.012, 0, 0, 1.6, 7.4, 8.6], "Ru from the precursor alone, with no sink for its carbon": [0.021, 0.026, 0, 0, 0, 0, 0], "Ru from the precursor alone, if its residues can form solids, and its carbon graphite, with no barrier": [0.021, 0, 0, 0.082, 1.8, 3.3, 5.5], "still_changing_in_the_last_cycle": "150, 300 and 350 to 450 °C", "earlier_cycles_that_did_grow_where_the_last_doesn't,_if_ten_or_more": {"150 °C": 11}, "C left in broken ligands by its first dose": [16, 17, 21, 21, 20, 20, 20], "at_275_°C_where_the_cycles_give_no_growth": {"left_on_each_nm2": {"N*": 3.5, "CHCHC*": 1.1, "CCHCHCC*": 0.98, "CC(C)CHCHCC*": 0.91}, "Ru in a cycle, as the mean of the last 20 of 200 more": 0.38}}, "optB88-vdW": {"°C": [100, 150, 250, 300, 350, 400], "Ru in a cycle": [0, 0, 31, 260, 1600, 690, 1900], "Ru from the precursor alone, with no sink for its carbon": [0.022, 0, 34, 8.8, 0, 0, 0], "Ru from the precursor alone, if its residues can form solids, and its carbon graphite, with no barrier": [0.025, 0, 18, 150, 11000], "C left in broken ligands by its first dose": [16, 16, 16, 17, 19, 20, 20], "at_150_°C_where_the_cycles_give_no_growth": {"left_on_each_nm2": {"N*": 5.8, "CHCHC*": 1.1, "CC(C)CHCHCC*": 1.1, "CHCC*": 0.91}}}, "RPBE": {"°C": [100, 150, 250, 300, 350, 400], "Ru in a cycle": [0.049, 1.4, 35, 870, 6000, 37000, 40000], "Ru from the precursor alone, with no sink for its carbon": [0.094, 1.9, 45, 580, 500, 32, 10], "Ru from the precursor alone, if its residues can form solids, and its carbon graphite, with no barrier": [0.088, 6.3, 180, 3800, 31000, 93000, 74000], "still_changing_in_the_last_cycle": "75 and 250 °C", "earlier_cycles_that_did_grow_where_the_last_doesn't,_if_ten_or_more": {"75 °C": 14}, "C left in broken ligands by its first dose": [14, 8.3, 7.2, 6.5, 6.2, 8.5, 12], "at_100_°C_where_the_cycles_give_no_growth": {"left_on_each_nm2": {"N*": 4.9, "CC(C)CHCHCC*": 1.7, "CHCC*": 1.1, "H*": 0.54}, "most_limiting_step": "Ru(cyclo[C(CH(CH2)(CH3))CHCHC(CH3)CHCH])* → Ru* + cyclo[C(CH(CH2)(CH3))CHCHC(CH3)CHCH]*, in the dose and purge of Ru(cymene)(chd). Made ten times faster both ways, it raises the growth a few cycles later from 0.049 to 0.12, the most of 27 tried that pile up no residue. It makes a bare adatom, which real growth may not need."}}, "rev-vdW-DF2, if every adsorbate crowds every other": {"50 to 75 °C": "no growth of Ru, with solid C favoured", "100 to 125 °C": "self-limited growth, with solid C favoured", "150 to 175 °C": "unlimited growth, with solid C favoured", "200 to 275 °C": "self-limited growth, with solid C favoured", "300 to 475 °C": "no growth of Ru, with solid C favoured", "500 to 600 °C": "unlimited growth, with solid C favoured", "625 to 650 °C": "self-limited growth"}}, "one_simulated_cycle": {"about": "Cycle 100 of rev-vdW-DF2's simulation at 400 °C, on each nm². Only the largest amounts are given.", "doses": [{"dose": "Ru(cymene)(chd)", "gases_given_off_less_taken_up": {"H2(g)": 36, "Ru(cymene)(chd)(g)": -18, "C6H6(g)": 18, "cyclo[C(C(CH2)(CH3))CHCHC(CH3)CHCH](g)": 18, "N2(g)": 0.063, "cymene(g)": 0.012}, "left_after_its_purge": {"CC(C)CHCHCC*": 2.7, "N*": 0.55, "C2*": 0.29}}, {"dose": "N2H4", "gases_given_off_less_taken_up": {"H2(g)": 36000000, "N2H4(g)": -18000000, "N2(g)": 18000000, "NH3(g)": 95000, "NHNH(g)": 0.051, "HCN(g)": 0.038}, "left_after_its_purge": {"CC(C)CHCHCC*": 2.7, "N*": 0.68, "C2*": 0.27}}]}, "simulated_window_up_to_400_°C": {"rev-vdW-DF2": "400 °C", "r²SCAN+rVV10": "400 °C", "optB88-vdW": "none", "RPBE": "none", "agreement": "The functionals disagree on whether there is one.", "rev-vdW-DF2, if every adsorbate crowds every other": "none", "what the precursor's own deposition leaves of each window if its carbon can also become graphite with no barrier": {"rev-vdW-DF2": "none", "r²SCAN+rVV10": "none"}, "caveat": "Within rev-vdW-DF2's window, a long dose of the precursor by itself favours solid C. It might go on decomposing on that solid, which the model can't show, so a real window may end far lower.", "solids_within_a_cycle": "At 400 °C rev-vdW-DF2 favours solid C after Ru(cymene)(chd), by 0.36 eV an atom. The model keeps such atoms on top, for another dose to remove, so a real film may be less pure, or that solid.", "self-limited growth, without the window's other conditions": {"rev-vdW-DF2": "150, 275 to 300 and 400 °C", "r²SCAN+rVV10": "300 to 400 °C", "optB88-vdW": "none", "RPBE": "none"}}}